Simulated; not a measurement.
{"formula": "In2SiF8", "space_group": "C2/m", "property": "refractive index and optical absorption", "method": {"name": "r²SCAN+rVV10 by independent particles, moved to HSE06's gap, without excitons, local fields, phonons or spin–orbit coupling", "program": "dft", "known_error": "In our tests on 54 crystals with direct gaps over 1.2 eV, it missed the refractive index measured below the gap by 3% on average, while Abbe numbers were about a quarter too high, and absorption near the edge was often only half the measured."}, "notes": ["The onsets share the error of HSE06's gap. In our tests on 31 oxides and halides of Zn, Cd, Ga, In, Ge, Sn or Sb, HSE06's gap was nearly always narrower than the measured one, by 0.55 eV on average.", "Coordinates of k are in the reciprocal axes of the conventional cell.", "The remaining notes are on the crystal's structure and ground state.", "The gap of a halide in r²SCAN+rVV10 is typically 25 to 35% too narrow, by our tests."], "structure": {"cell": {"a": 10.659, "b": 4.746, "c": 6.274, "beta": 94.14}, "sites": [["In", "4i", 0.1226, 0, 0.48], ["Si", "2a", 0, 0, 0], ["F", "4i", 0.1287, 0, 0.848], ["F", "4i", 0.3122, 0, 0.4648], ["F", "8j", 0.0715, 0.2428, 0.1621]], "relaxed_in": "r²SCAN+rVV10", "starting_structure": "a calculated one from the Alexandria database"}, "values": {"refractive_index_at_long_wavelengths": 1.62, "electronic_permittivity": 2.63, "refractive_index_at_589_nm": 1.67, "refractive_index_at_589_nm_by_polarisation": {"perpendicular to the ab plane": 1.57, "along b": 1.59, "along a": 1.83}, "birefringence_at_long_wavelengths": 0.188, "birefringence_at_589_nm": 0.263, "abbe_number": 16, "onset_of_direct_absorption_at_1_per_μm_eV": 3.37, "onset_above_band_gap_eV": 0.15, "onset_of_direct_absorption_at_10_per_μm_eV": 3.78, "direct_absorption_at_589_nm_per_μm": 0, "efficiency_of_an_ideal_solar_cell_0.5_μm_thick_by_direct_absorption_percent": 1.7}, "ground_state": {"method": "r²SCAN+rVV10", "program": "dft", "energy_above_hull_meV_per_atom": 82, "magnetic_order": "none"}, "notes_on_the_results": {"notes": ["Every transition is moved up by 0.74 eV, which makes the least direct gap 3.37 eV, as in HSE06. The band gap in HSE06 is 3.23 eV, and without phonons nothing is absorbed between the two.", "The transition across r²SCAN+rVV10's least direct gap, at the zone-boundary point k = (1, 0, −0.5), is allowed: its Kane energy 2|p|²/m is 1.69 eV, as a mean over polarisations.", "Some polarisation reaches 1 per μm at 3.37 eV, and at 6.07 eV all of them do, a spread of 2.70 eV. The first polarisation lies at 3° from a and the last nearly perpendicular to the ab plane, 88° apart.", "Up to 10 eV, the mean ε₂, smoothed by 0.1 eV, has peaks of 1.5 at 4.7 eV, 0.92 at 6.2 eV, 2.3 at 7.9 eV and 1.5 at 9.1 eV."]}, "run_times": {"this_property": ["HSE06 single point with band energies (11 atoms, 64 k-points, bands at 4 k-points): 15 s on 16 vCPUs (AMD EPYC).", "r²SCAN+rVV10 single point with independent-particle optics (11 atoms, 120 k-points, 60-point k-mesh for the optics, 78 bands, k·p interpolation between the k-points): 31 s on 4 vCPUs (AMD EPYC).", "r²SCAN+rVV10 single point with independent-particle optics (11 atoms, 120 k-points, 1 k-point for the optics, 19 empty bands): 17 s on 4 vCPUs (AMD EPYC).", "Together these used 7.2 vCPU-minutes."]}}